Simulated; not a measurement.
{"formula": "SrNiSb", "space_group": "P-6m2", "property": "optical response and colour of a metal", "method": {"name": "r²SCAN+rVV10", "program": "dft", "known_error": "In our tests on 21 metals, its reflectance near 633 nm missed the measured one by 4 percentage points in the median, but by 19 to 28 in copper, TiN and AuAl₂, and in an earlier test by 38 in VN."}, "notes": ["The spectrum is that of independent particles, without local fields or spin–orbit coupling. The free electrons' damping isn't calculated, but taken as 0.1 eV. The transitions between bands are smeared by 0.1 eV, and their lifetimes, which would smooth peaks and dips, are left out.", "A reflectance is a flat surface's at normal incidence, and the colour is that of its mirror reflection in daylight. They and ε are means over polarisations. The film is free-standing and has that mean ε, and the sunlight is AM1.5G. The sphere is far smaller than the wavelength, and a value for a range is a mean over photon energy. The dip is the lowest clear local minimum from 390 to 750 nm, and its place is only rough.", "The lowest plasmon is taken as the first energy at which ε₁ rises through zero with an ε₂ under 2, or under 5 if that zero is sharp. The strongest peak of energy loss can lie far higher. Over 8 eV ε₁ often grazes zero, so the plasmon can be many eV wide, and another zero could have counted. Its energy hasn't been tested against measurement."], "values": {"unscreened_plasma_energy_of_free_electrons_eV": 4.16, "least_unscreened_plasma_energy_over_polarisations_eV": 1.9, "polarisation_of_plasmon_and_onset": "across c", "lowest_plasmon_eV": 12.26, "interband_onset_eV": 0.46, "reflectance_percent": {"450 nm": 25, "550 nm": 49, "633 nm": 39, "650 nm": 38}, "permittivity_at_633_nm": {"ε1": 1.7, "ε2": 8.0}, "dip_in_reflectance": {"wavelength_nm": 410, "reflectance_percent": 16}, "interband_ε2": {"0.5 eV": 1.6, "0.75 eV": 32, "1 eV": 11, "1.25 eV": 11, "1.5 eV": 7.4, "2 eV": 8.2, "3 eV": 3.1, "5 eV": 5.7}, "colour_CIELAB": {"L*": 72, "a*": -12, "b*": 24, "C*": 27}, "sunlight_absorbed_by_an_opaque_piece_percent": 52, "daylight_through_a_10_nm_film_percent": 51, "width_of_hyperbolic_range_eV": 0.34, "absorption_of_a_small_sphere_in_water_um2_per_um3": {"400 to 700 nm": 29, "700 to 1350 nm": 7.6}, "mean_interband_ε2_from_800_to_2500_nm": 13}, "structure": {"cell": {"a": 4.314, "c": 4.642}, "sites": [["Sr", "1a", 0, 0, 0], ["Ni", "1d", "1/3", "2/3", 0.5], ["Sb", "1f", "2/3", "1/3", 0.5]], "relaxed_in": "r²SCAN+rVV10", "starting_structure": "a calculated one from the Alexandria database"}, "ground_state": {"method": "r²SCAN+rVV10", "program": "dft", "energy_above_hull_meV_per_atom": 73, "magnetic_order": "none"}, "notes_on_the_results": {"notes": ["The free electrons' plasma energy is 4.16 eV (4.9 across c and 1.9 along c). The plasmon is given for light polarised across c, where the crystal conducts best. That polarisation's ε₁ first rises through zero at 2.64 eV, but with an ε₂ of 3.2 that is too damped to count as a plasmon. With such a loss a zero counts only if its width is under a fifth of its energy, and this one's width is 0.85 eV. The lowest zero that is sharp, or has little loss, is the plasmon at 12.26 eV. By axis, the lowest plasmons are: none under 8 eV (a zero at 2.64 eV is too damped) across c and 0.58 eV along c.", "Up to 8 eV, the mean ε₂ of the transitions between bands has local peaks of 31 at 0.8 eV, 9.4 at 3.9 eV and 7.2 at 6.2 eV. For light polarised across c, the ε₂ of the transitions between bands first reaches 1 at 0.46 eV. A clear window, in which it stays under 1 just above the plasmon, is looked for only where the plasmon lies under 5 eV.", "At 633 nm, by axis, ε is −1.2 + 8.6i across c and 7.4 + 7.0i along c. Depending on the polarisation, it reflects 43% across c and 31% along c, a contrast of 12 points.", "Between 0.5 and 5 eV, a small sphere of it in water absorbs with its most prominent peak at 2.40 eV, where its cross-section for each volume is 46 μm² per μm³ and ε is −2.5 + 3.8i for the polarisation that absorbs most. The sphere's plasmon needs ε₁ near −3.5 and a small ε₂.", "From 1.36 eV to 1.70 eV the crystal is hyperbolic: ε₁ is negative for one polarisation and positive for another, and in both larger in size than ε₂. The loss matters least at 1.52 eV, where ε is −11 + 8.7i across c and 14 + 6.0i along c. Its lower end is set by the negative ε₁, and just beyond it ε is −14 + 14i across c. Its upper end is set by the negative ε₁, and just beyond it ε is −5.9 + 5.9i across c. The next widest such range is from 0.83 to 1.03 eV."]}, "run_times": {"this_property": ["r²SCAN+rVV10 single point with independent-particle optics (3 atoms, 10×10×10 k-mesh, 54 bands, k·p interpolation between the k-points): 66 s on 4 vCPUs (Intel Xeon)."]}}